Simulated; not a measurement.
{"formula": "K3La2ScSe6", "space_group": "C2/m", "property": "relaxed structure and formation energy", "method": {"name": "r²SCAN+rVV10", "program": "dft"}, "notes": ["A learned potential took the relaxation's first steps, and DFT finished it. No distortion of lower symmetry was looked for, except any that an order of spins or orbitals brings, so the crystal may be unstable against one.", "The hull is built from a list of measured and predicted phases of these elements, in the same method. Most of those were relaxed by a learned potential and then loosely by DFT, which in a few left the potential's cell as it was.", "In our tests the cohesive energies of 22 transition metals missed by 0.4 eV per atom on average, and a compound carries its elements' errors in proportion.", "A label such as K1 counts that element's sites, in the structure's order.", "The formation energy is relative to bcc K, double hcp La, hcp Sc (ferromagnetic in r²SCAN+rVV10, unlike the real metal; the moments lower that metal by about 40 meV per Sc atom) and trigonal Se.", "Our list of phases has no other structure of this formula, so none was compared.", "The gap in r²SCAN+rVV10 is typically 20 to 30% too narrow, by our tests."], "structure": {"cell": {"a": 7.402, "b": 12.824, "c": 7.934, "beta": 108.23}, "sites": [["K", "2a", 0, 0, 0], ["K", "4g", 0, 0.3298, 0], ["La", "4h", 0, 0.1663, 0.5], ["Sc", "2d", 0, 0.5, 0.5], ["Se", "4i", 0.2602, 0, 0.7091], ["Se", "8j", 0.225, 0.3447, 0.709]], "relaxed_in": "r²SCAN+rVV10", "before_relaxation": {"source": "a calculated one from the Alexandria database", "space_group": "C2/m", "cell": {"a": 7.456, "b": 12.919, "c": 8.068, "beta": 108.04}, "sites": [["K", "2a", 0, 0, 0], ["K", "4g", 0, 0.3311, 0], ["La", "4h", 0, 0.1664, 0.5], ["Sc", "2d", 0, 0.5, 0.5], ["Se", "4i", 0.2581, 0, 0.7051], ["Se", "8j", 0.2242, 0.3444, 0.7056]]}}, "values": {"formation_energy_eV_per_atom": -2.004, "energy_above_hull_meV_per_atom": 24, "cohesive_energy_eV_per_atom": 4.64, "band_gap_eV": 2.27, "gap_is_direct": false, "least_direct_gap_eV": 2.56, "density_g_per_cm3": 4.24, "volume_Å3_per_atom": 29.8, "magnetic_order": "none", "dimensions_of_bonding": 3, "is_polar": false, "nearest_neighbours_Å": {"Sc–Se": 2.78, "La–Se": 3.0, "K–Se": 3.24}, "neighbours": {"K1": "6 Se (4 at 3.24 and 2 at 3.44 Å) [KSe₆ octahedron, angles 76 to 104°]", "K2": "6 Se (2 at 3.25, 2 at 3.27 and 2 at 3.40 Å) [KSe₆ octahedron, angles 75 to 101°]", "La": "6 Se at 3.00 Å [LaSe₆ octahedron, angles 81 to 95°]", "Sc": "6 Se (2 at 2.78 and 4 at 2.79 Å) [ScSe₆ octahedron]", "Se1": "1 Sc at 2.78 Å, 2 La at 3.00 Å and 3 K (2 at 3.27 and 1 at 3.44 Å)", "Se2": "1 Sc at 2.79 Å, 2 La at 3.00 Å and 3 K (1 at 3.24, 1 at 3.25 and 1 at 3.40 Å)"}, "lowest_mixture_of_other_formulas": [{"formula": "KLaSe2", "space_group": "R-3m", "share_of_atoms": 0.667, "formation_energy_eV_per_atom": -2.097, "structure_is_by_analogy": true}, {"formula": "KScSe2", "space_group": "R-3m", "share_of_atoms": 0.333, "formation_energy_eV_per_atom": -1.891, "structure_is_by_analogy": true}], "energy_above_that_mixture_meV_per_atom": 24}, "notes_on_the_results": {"notes": ["Through its 6 Se, La shares edges with 3 La and 3 Sc. Through its 6 Se, Sc shares edges with 6 La. That count leaves out K.", "No moments survive from a start with parallel spins.", "The band gap is indirect, from Γ to the zone-boundary point k = (0, 1, 0). The least direct gap lies at the zone-boundary point k = (0.5, 0.5, −0.5). Here k is in the reciprocal axes of the conventional cell."], "on_the_method": {"known_error": "On compounds with a large volume per atom in our tests, it missed measured formation enthalpies by 0.06 eV per atom and volumes by 1.7% on average. Its competing phases and elements may have used any of our builds. Put on one zero, their energies agreed within 0.13 meV per atom in nine of ten, but about one magnetic run in fifty ended in another state."}}, "run_times": {"relaxation_and_ground_state": ["The learned potential PET-MAD, first guess at the structure, which DFT may not use (12 atoms): 11 s on 4 vCPUs (AMD EPYC).", "r²SCAN+rVV10 single point (12 atoms, 3×3×3 k-mesh, spin-polarised): 20 s on 4 vCPUs (Intel Xeon).", "r²SCAN+rVV10 single point (12 atoms, 108 k-points): 10 s on 16 vCPUs (Intel Xeon).", "r²SCAN+rVV10 relaxation (12 atoms, 3×3×3 k-mesh, 4 steps): 5 s on 16 vCPUs (AMD EPYC).", "r²SCAN+rVV10 single point with band energies, 2 runs (12 atoms, 3×3×3 k-mesh): 7 s (bands at 32 k-points) and 15 s (bands at 69 k-points) on 16 vCPUs.", "Together these used 12 vCPU-minutes."]}}